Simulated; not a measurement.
{"material": "amorphous SiO₂/largely crystalline HfO₂ with an oxide layer of 50% La and 50% Lu, at 3.6×10¹⁴ cations/cm²", "family": "thinner and thicker dipole layers between amorphous silica and largely crystalline hafnia", "design": {"dopant": "Lu", "codopant": "La", "share": 50, "cations": 4}, "added_cations_1e14_per_cm2": {"La": 1.81, "Lu": 1.81}, "method": "Learned potentials made this structure. NEP89 quenched the two films, and PET-MAD relaxed them, and then, with every mass set to 25 u, melted the middle of the stack at 5000 K, held it at 3200 K for 4.5 ps, cooled it to 1400 K in 9 ps and then to 100 K, and relaxed it. r²SCAN at 500 eV (PAW, Γ point, dipole correction) then relaxed it for up to 12 steps, towards 0.12 eV/Å. Atoms tagged 0 stayed where the potentials put them, and those tagged 2 moved as one body. The undoped stacks' and crystalline oxides' values were calculated beforehand in the DFT code, with the same PAW files. A threshold shift is the vacuum step of a blank, which is the same stack with a layer of HfO₂, less this stack's. The blank's layer has as many cations as this one. What HSE06 adds to the blank is taken from a blank with eight. No cell was tested for whether bonds still join the silica to the hafnia.", "check_against_measurements": "At this dose the method failed its check. With La, Al and Y, mean shifts from the blank were 0.165 V off, where predicting no shift gives 0.166, though the three came out in the measured order. From the stack with no layer, which wasn't the check's zero, they were 0.05 V off. The measured values were interpolated or scaled from other doses, and the other elements and quantities are unchecked at this one. Measured with La alone, in other stacks: −55 mV for each 10¹⁴/cm² (Suarez-Segovia et al., IEEE Electron Device Letters), and −0.35 V from a cap of unknown dose (Sato et al., VLSI Symposium 2008). No measured shift was compared for Lu.", "limits": "There is no silicon channel, gate metal or fixed charge, and the layer was put at the interface by hand. The potentials have no explicit long-range electrostatics. PET-MAD's energies favour large dipoles more than r²SCAN's do, so it probably exaggerates differences between layers. The slab's free faces can set its gap. The melt's height is fixed by an assumed volume for each oxide, which the added thickness mostly repeats.", "note": "This is one small glass. Its step scatters from glass to glass by 0.6 to 1.2 V, depending on the layer, so only the mean of many is a prediction. A state's shares are as the DFT code divides it among the atoms, and another division would give other shares.", "zero_of_the_shifts": "The blank only adds HfO₂ to HfO₂, which should shift nothing, yet its vacuum step lies 0.21 ± 0.05 V from that of the stack with no layer, for an unknown cause. So the zero of these shifts is unsure by about that much, and those from the blank were mostly more negative than the measured ones.", "threshold_shift_of_all_cells_V": {"mean": -0.319, "standard_error": 0.07, "cells": 128, "mean_from_the_stack_with_no_layer": -0.106}, "r2SCAN": {"vacuum_step_hafnia_less_silica_eV": -0.987, "slab_gap_eV": 4.561, "highest_filled_state_shares": {"O": 0.92, "Si": 0.01, "Hf": 0.02, "Lu": 0.03, "La": 0.02}, "lowest_empty_state_shares": {"O": 0.4, "Si": 0.0, "Hf": 0.58, "Lu": 0.01, "La": 0.01}, "threshold_shift_V": -0.263, "largest_force_left_eV_per_angstrom": 0.64, "dopants": {"La": {"effective_coordination_number": 4.71, "oxygen_bond_angstrom": 2.369, "share_of_its_oxygens_on_Si": 0.67, "share_of_its_oxygens_on_Hf": 0.58}, "Lu": {"effective_coordination_number": 6.5, "oxygen_bond_angstrom": 2.28, "share_of_its_oxygens_on_Si": 0.36, "share_of_its_oxygens_on_Hf": 0.86}}, "Si_O_Si_bridges": 43, "oxygens_on_one_Si": 10, "O_O_bonds": 0}, "structure_from_the_learned_potentials": {"cell_angstrom": [10.5, 10.5, 28.0], "elements": "O O Si O O O O O O Si Si Si Si O O Si O Si O O O Si Si O O Si O O Si O O O O Si O Si Si O O Si O O O O O O O O Si O O O Si O O O O Si Si Si Si O Si Si O O O O O Si O O Hf O O Hf O Hf Hf O O O Hf Hf O O Hf O Hf O Hf O O O Hf O Hf O O O O O Hf O O O O O O O O O O O O O O O O Hf O O Hf Hf O O O Hf O O Hf Hf O O O Hf O O Hf Hf O Hf Hf Hf Lu La O O O La O O Lu O", "tags": "1100100101001000111011101110101010011110011010010110010101100001001110102121212121212111222222121111122122221112111121111112112222112222122121221111111111", "positions_angstrom": [[1.479, 0.245, 12.771], [4.373, 8.432, 9.966], [0.344, 5.976, 6.268], [9.718, 9.804, 5.456], [4.35, 2.842, 10.513], [4.152, 6.838, 7.955], [7.251, 0.693, 5.341], [9.338, 4.436, 10.478], [0.529, 8.757, 7.575], [6.892, 10.005, 11.37], [0.458, 9.596, 8.947], [3.5, 6.407, 6.528], [5.843, 5.669, 11.873], [6.832, 5.11, 6.818], [0.654, 3.058, 8.0], [5.507, 4.121, 6.686], [6.834, 10.496, 9.82], [9.309, 8.482, 11.123], [7.781, 5.843, 9.085], [6.113, 8.684, 7.96], [3.273, 0.657, 10.977], [5.506, 3.668, 9.774], [8.534, 5.825, 10.528], [4.323, 5.068, 6.071], [10.041, 8.898, 12.466], [2.229, 10.055, 11.491], [5.544, 4.682, 13.086], [5.189, 3.599, 8.194], [0.476, 2.086, 9.28], [5.562, 2.706, 5.814], [7.457, 5.865, 11.733], [8.28, 10.356, 7.544], [7.546, 0.54, 12.414], [6.818, 10.139, 8.227], [4.544, 0.043, 5.424], [3.015, 2.25, 11.15], [1.119, 5.432, 14.314], [5.445, 9.663, 11.986], [9.584, 9.305, 9.747], [5.759, 1.071, 5.978], [3.595, 9.379, 7.575], [5.047, 7.055, 12.16], [7.01, 3.084, 10.079], [9.48, 6.137, 7.198], [1.247, 5.45, 17.274], [8.721, 3.647, 7.548], [3.735, 7.748, 5.566], [1.541, 9.382, 10.174], [0.486, 8.895, 5.941], [9.507, 1.99, 9.985], [9.639, 6.948, 10.741], [1.92, 6.02, 6.746], [4.563, 8.34, 8.379], [8.456, 2.925, 12.288], [1.916, 9.595, 5.496], [5.363, 5.15, 10.408], [0.292, 7.362, 5.372], [4.494, 8.43, 11.573], [8.254, 1.675, 13.319], [8.717, 0.44, 6.072], [3.476, 9.358, 5.946], [0.119, 4.393, 5.789], [10.071, 3.192, 6.783], [8.522, 3.059, 10.687], [9.642, 1.796, 6.071], [0.574, 0.648, 8.571], [3.023, 8.793, 12.211], [2.782, 2.741, 12.681], [1.618, 2.513, 10.336], [8.234, 5.179, 7.685], [7.71, 8.619, 11.355], [5.866, 0.78, 7.574], [6.598, 5.745, 21.133], [8.293, 5.237, 16.877], [4.85, 6.858, 20.842], [6.595, 6.728, 17.379], [6.597, 4.372, 22.605], [4.831, 4.04, 18.444], [1.351, 3.081, 22.233], [6.606, 8.16, 18.84], [3.1, 4.372, 22.604], [6.616, 0.218, 18.96], [8.35, 8.332, 22.228], [3.252, 1.283, 17.082], [1.352, 9.587, 20.646], [9.934, 5.472, 18.989], [8.335, 4.058, 18.56], [1.327, 0.309, 17.015], [3.098, 5.745, 21.13], [3.099, 9.622, 22.605], [10.1, 0.498, 21.129], [10.099, 4.375, 22.605], [3.1, 1.931, 22.659], [6.6, 7.181, 22.658], [1.346, 9.301, 18.446], [1.351, 4.336, 20.649], [10.083, 6.675, 17.205], [10.205, 2.912, 18.648], [8.293, 7.812, 16.951], [7.467, 2.342, 14.57], [2.773, 1.811, 15.191], [8.348, 4.336, 20.65], [8.35, 3.081, 22.232], [0.53, 3.994, 13.744], [10.1, 1.933, 22.657], [3.099, 7.181, 22.655], [4.85, 1.61, 20.842], [10.1, 7.184, 22.656], [6.562, 2.901, 18.764], [8.352, 0.144, 17.009], [1.164, 8.011, 16.64], [8.348, 9.586, 20.645], [4.974, 2.606, 16.799], [10.088, 0.181, 18.998], [10.266, 5.872, 15.222], [3.142, 0.201, 18.925], [8.349, 6.861, 20.841], [3.207, 5.37, 18.976], [6.604, 5.438, 18.965], [1.187, 2.055, 13.931], [3.036, 8.187, 18.585], [2.926, 2.924, 18.232], [6.636, 1.429, 17.33], [6.599, 0.496, 21.132], [9.76, 1.316, 13.826], [2.58, 5.251, 15.084], [10.099, 9.624, 22.598], [1.351, 8.332, 22.229], [4.849, 9.583, 20.648], [1.351, 1.613, 20.842], [8.367, 9.257, 18.526], [10.004, 1.386, 17.299], [4.85, 4.334, 20.647], [6.6, 1.931, 22.658], [6.6, 9.622, 22.604], [4.85, 8.329, 22.231], [5.008, 5.262, 16.858], [8.349, 1.612, 20.841], [3.099, 0.496, 21.133], [1.348, 4.127, 18.643], [1.349, 6.861, 20.84], [4.816, 9.231, 18.497], [10.098, 5.747, 21.133], [4.85, 3.08, 22.231], [3.091, 6.596, 17.065], [4.328, 3.746, 14.631], [4.981, 7.835, 16.921], [4.934, 0.105, 16.97], [8.325, 2.663, 17.009], [0.954, 8.634, 14.054], [10.131, 8.173, 18.694], [1.341, 6.642, 13.298], [9.113, 3.82, 15.208], [0.257, 2.591, 15.874]]}, "structure_after_r2SCAN": {"cell_angstrom": [10.5, 10.5, 28.0], "elements": "O O Si O O O O O O Si Si Si Si O O Si O Si O O O Si Si O O Si O O Si O O O O Si O Si Si O O Si O O O O O O O O Si O O O Si O O O O Si Si Si Si O Si Si O O O O O Si O O Hf O O Hf O Hf Hf O O O Hf Hf O O Hf O Hf O Hf O O O Hf O Hf O O O O O Hf O O O O O O O O O O O O O O O O Hf O O Hf Hf O O O Hf O O Hf Hf O O O Hf O O Hf Hf O Hf Hf Hf Lu La O O O La O O Lu O", "tags": "1100100101001000111011101110101010011110011010010110010101100001001110102121212121212111222222121111122122221112111121111112112222112222122121221111111111", "positions_angstrom": [[1.312, -0.004, 12.464], [4.447, 8.377, 9.974], [0.344, 5.976, 6.268], [9.718, 9.804, 5.456], [4.523, 2.598, 10.45], [4.152, 6.838, 7.955], [7.251, 0.693, 5.341], [9.337, 4.323, 10.811], [0.529, 8.757, 7.575], [6.906, 9.732, 11.218], [0.458, 9.596, 8.947], [3.5, 6.407, 6.528], [5.929, 5.576, 11.912], [6.832, 5.11, 6.818], [0.654, 3.058, 8.0], [5.507, 4.121, 6.686], [6.753, 10.489, 9.799], [9.255, 8.313, 11.008], [7.804, 5.646, 9.152], [6.113, 8.684, 7.96], [3.309, 0.433, 10.777], [5.6, 3.56, 9.762], [8.583, 5.718, 10.573], [4.323, 5.068, 6.071], [9.791, 8.541, 12.493], [2.263, 9.852, 11.319], [5.741, 4.572, 13.115], [5.189, 3.599, 8.194], [0.514, 2.083, 9.282], [5.562, 2.706, 5.814], [7.521, 5.874, 11.772], [8.28, 10.356, 7.544], [7.898, 0.096, 12.14], [6.818, 10.139, 8.227], [4.544, 0.043, 5.424], [3.135, 2.029, 10.968], [1.316, 4.907, 13.816], [5.52, 9.524, 12.039], [9.623, 9.389, 9.826], [5.759, 1.071, 5.978], [3.595, 9.379, 7.575], [5.062, 6.926, 12.176], [7.103, 2.978, 10.117], [9.48, 6.137, 7.198], [1.353, 4.838, 16.804], [8.721, 3.647, 7.548], [3.735, 7.748, 5.566], [1.598, 9.151, 10.03], [0.486, 8.895, 5.941], [9.63, 1.965, 10.146], [9.722, 6.85, 10.461], [1.92, 6.02, 6.746], [4.563, 8.34, 8.379], [8.302, 2.625, 12.488], [1.916, 9.595, 5.496], [5.422, 4.997, 10.474], [0.292, 7.362, 5.372], [4.553, 8.305, 11.575], [8.159, 1.16, 13.318], [8.717, 0.44, 6.072], [3.476, 9.358, 5.946], [0.119, 4.393, 5.789], [10.071, 3.192, 6.783], [8.546, 2.924, 10.873], [9.642, 1.796, 6.071], [0.574, 0.648, 8.571], [3.058, 8.662, 12.148], [2.935, 2.395, 12.52], [1.776, 2.451, 10.199], [8.234, 5.179, 7.685], [7.605, 8.303, 10.948], [5.866, 0.78, 7.574], [6.691, 4.924, 20.535], [8.43, 4.578, 16.319], [4.942, 6.038, 20.244], [6.711, 5.992, 16.797], [6.69, 3.551, 22.007], [4.934, 3.276, 17.913], [1.444, 2.261, 21.635], [6.706, 7.373, 18.27], [3.193, 3.552, 22.006], [6.728, -0.581, 18.332], [8.443, 7.511, 21.631], [3.37, 0.549, 16.6], [1.445, 8.766, 20.048], [10.007, 4.694, 18.412], [8.423, 3.294, 17.98], [1.41, -0.389, 16.367], [3.191, 4.924, 20.532], [3.192, 8.801, 22.007], [10.192, -0.322, 20.531], [10.192, 3.554, 22.008], [3.192, 1.111, 22.062], [6.692, 6.361, 22.06], [1.448, 8.577, 17.854], [1.444, 3.515, 20.051], [10.178, 5.999, 16.735], [10.238, 2.126, 18.174], [8.395, 7.128, 16.391], [6.963, 1.354, 14.396], [2.977, 1.146, 14.731], [8.44, 3.516, 20.052], [8.443, 2.26, 21.634], [0.643, 3.489, 13.26], [10.192, 1.112, 22.059], [3.191, 6.36, 22.057], [4.942, 0.789, 20.244], [10.192, 6.364, 22.059], [6.708, 2.115, 18.151], [8.476, -0.55, 16.403], [1.224, 7.372, 16.093], [8.441, 8.765, 20.047], [5.025, 1.863, 16.342], [10.184, -0.548, 18.366], [10.443, 5.32, 14.713], [3.204, -0.577, 18.355], [8.442, 6.04, 20.243], [3.336, 4.598, 18.387], [6.702, 4.661, 18.378], [1.357, 1.639, 13.721], [3.13, 7.453, 17.968], [3.012, 2.153, 17.768], [6.756, 0.71, 16.643], [6.692, -0.325, 20.534], [9.666, 1.118, 13.981], [2.715, 4.573, 14.605], [10.192, 8.804, 22.0], [1.443, 7.511, 21.631], [4.942, 8.762, 20.05], [1.444, 0.792, 20.244], [8.44, 8.555, 17.923], [10.111, 0.708, 16.706], [4.943, 3.513, 20.049], [6.693, 1.111, 22.06], [6.693, 8.802, 22.006], [4.943, 7.508, 21.633], [5.131, 4.49, 16.303], [8.442, 0.792, 20.243], [3.192, -0.325, 20.535], [1.388, 3.334, 17.984], [1.442, 6.041, 20.242], [4.938, 8.465, 17.894], [10.191, 4.926, 20.535], [4.943, 2.26, 21.633], [3.255, 5.821, 16.506], [4.661, 3.019, 14.242], [5.108, 7.091, 16.33], [5.019, -0.637, 16.393], [8.486, 2.005, 16.367], [1.008, 8.104, 13.787], [10.23, 7.446, 18.178], [1.566, 6.169, 12.874], [9.362, 3.346, 14.711], [0.629, 2.264, 15.69]]}, "run_times": ["melt and quench of 2 cells with the learned potential PET-MAD, 64 runs (154 atoms): 2,233 to 4,545 s each on 4 vCPUs (AMD EPYC, Intel Xeon).", "r²SCAN relaxation, 128 runs (154 atoms): 103 to 852 s each on 16 vCPUs (AMD EPYC, Intel Xeon).", "HSE06 single point, 4 runs (154 atoms): 422 to 694 s each on 16 vCPUs (AMD EPYC)."]}